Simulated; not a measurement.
{"formula": "MgGeS3", "space_group": "P2_1/c", "property": "one free layer's structure and bands, and the energy to peel it off the crystal", "method": {"name": "r²SCAN+rVV10, with HSE06 for the gap that is marked so", "program": "dft", "known_error": "In our tests its exfoliation energies lay within the wide scatter of measurements for three crystals and 35% under the one measurement for a fourth, the gaps of 11 monolayers were on average a fifth narrower than tunnelling spectra give on a substrate (which itself narrows them), and the ionisation energies of three dichalcogenides were within 0.15 eV of the usual values on a substrate, so that with the narrow gaps their affinities came out 0.4 to 0.6 eV too large, while wide-gap BN's ionisation energy was 1.5 eV too small. Those tests were all without HSE06."}, "notes": ["The layer's values leave out spin–orbit coupling.", "The shortest contact between the crystal's layers is S–S.", "The layer was relaxed with about 14 Å of vacuum between its images, keeping its symmetry, and wasn't tested for distortions or unstable vibrations. Its cell is converged to about 0.3% by its stress, with any steps made between relaxations in fixed cells.", "The space group and the ground state are the bulk crystal's, as are the sizes of the errors in the later notes, though their warnings about the method hold for the layer too.", "The remaining notes are on the crystal's structure and ground state.", "The gap in r²SCAN+rVV10 is typically 20 to 30% too narrow, by our tests."], "caution": "Some of these results are doubtful; see the notes after them.", "values": {"exfoliation_energy_meV_per_Å2": 13.0, "exfoliation_energy_meV_per_atom": 37, "layer_band_gap_eV": 3.13, "layer_gap_is_direct": true, "layer_valence_top_at": "Γ", "layer_conduction_bottom_at": "Γ", "layer_band_gap_hse06_eV": 3.89, "layer_ionisation_energy_eV": 6.93, "layer_electron_affinity_eV": 3.8, "layer_magnetic_order": "none", "layer_thickness_between_outermost_nuclei_Å": 7.9, "layer_strain_when_freed_percent": {"least": -0.2, "greatest": 0.3}, "layer_spacing_in_the_crystal_Å": 8.52, "shortest_contact_between_layers_Å": 3.61}, "structure": {"free_layer": {"layer_group_in_its_standard_setting": "p2_1/b11", "cell": {"a": 6.736, "b": 8.484, "gamma": 90.0}, "columns": ["element", "x", "y", "height_Å"], "atoms": [["Mg", 0.2209, 0.4274, -0.171], ["Mg", 0.7209, 0.0726, -0.171], ["Mg", 0.2791, 0.9274, 0.171], ["Mg", 0.7791, 0.5726, 0.171], ["Ge", 0.4615, 0.804, -2.583], ["Ge", 0.9615, 0.696, -2.583], ["Ge", 0.0385, 0.304, 2.583], ["Ge", 0.5385, 0.196, 2.583], ["S", 0.2095, 0.7532, -3.949], ["S", 0.7095, 0.7468, -3.949], ["S", 0.4495, 0.0489, -1.844], ["S", 0.9495, 0.4511, -1.844], ["S", 0.4418, 0.6647, -0.688], ["S", 0.9418, 0.8353, -0.688], ["S", 0.0582, 0.1647, 0.688], ["S", 0.5582, 0.3353, 0.688], ["S", 0.0505, 0.5489, 1.844], ["S", 0.5505, 0.9511, 1.844], ["S", 0.2905, 0.2532, 3.949], ["S", 0.7905, 0.2468, 3.949]], "relaxed_in": "r²SCAN+rVV10"}, "bulk_crystal": {"cell": {"a": 8.543, "b": 8.462, "c": 6.748, "beta": 94.49}, "sites": [["Mg", "4e", 0.0215, 0.0746, 0.2241], ["Ge", "4e", 0.304, 0.6955, 0.4908], ["S", "4e", 0.082, 0.664, 0.9496], ["S", "4e", 0.2145, 0.0494, 0.9683], ["S", "4e", 0.4642, 0.751, 0.7555]], "relaxed_in": "r²SCAN+rVV10", "starting_structure": "a calculated one from the Open Quantum Materials Database"}}, "ground_state": {"method": "r²SCAN+rVV10", "program": "dft", "energy_above_hull_meV_per_atom": 83, "magnetic_order": "none"}, "notes_on_the_results": {"notes": ["Where the edges lie is less sure than the gap, since other valleys may come close.", "In HSE06, by the DFT code, at the same positions and without spin–orbit coupling, the layer's gap is 3.89 eV, direct or nearly so. The crystal's gap in HSE06 is 3.56 eV."]}, "run_times": {"this_property": ["r²SCAN+rVV10 single point, 12 runs (20 atoms, 48 k-points): 7 to 10 s each on 16 vCPUs (AMD EPYC), summing to 99 s.", "r²SCAN+rVV10 single point, 2 runs (20 atoms, 12 k-points, cell with vacuum): 21 to 26 s each on 4 vCPUs (AMD EPYC).", "r²SCAN+rVV10 relaxation in a fixed cell, 4 runs (20 atoms, 12 k-points, cell with vacuum): from 16 s to 20 s (both of those: 6 steps) on 16 vCPUs (AMD EPYC), summing to 69 s.", "r²SCAN+rVV10 single point with band energies, 2 runs (20 atoms, 12 k-points, cell with vacuum): 13 s (bands at 10 k-points) and 23 s (bands at 39 k-points) on 16 vCPUs (AMD EPYC).", "HSE06 single point with band energies, 2 runs (20 atoms, bands at 1 k-point): 15 s (24 k-points) and 28 s (6 k-points, cell with vacuum) on 32 vCPUs (AMD EPYC).", "Together these used 80 vCPU-minutes."]}}